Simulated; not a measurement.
{"material": "amorphous Al₇₅Y₂₅ oxide", "nominal_atomic_percent": {"Al": 30.0, "O": 60.0, "Y": 10.0}, "how_its_cells_were_made": "The learned potential PET-MAD-S 1.6 cooled 6 melts of about 100 atoms (starting temperature 3300 to 3900 K) at 72 to 85 K/ps, with its pressure corrected to DFT's, to 45% of their starting temperature, and then to 300 K in a few ps. VASP, in r²SCAN+rVV10 without spin, then relaxed each glass's atoms and volume at 0 K. Springs kept the hot anions from pairing. So fast a quench leaves more disorder than a real glass has, and the composition may really crystallise or unmix.", "cell": "Number 3 of 6. One cell's values scatter about the glass's.", "atoms_in_the_cell": {"Al": 30, "O": 60, "Y": 10}, "structure": {"method": "A learned potential's quench, last relaxed in r²SCAN+rVV10 by our DFT code.", "cubic_cell_side_angstrom": 10.516, "positions_angstrom": {"Al": [[3.03, 1.57, 2.71], [0.22, 4.45, 9.08], [9.03, 2.23, 4.02], [5.1, 3.11, 8.17], [7.53, 7.36, 0.19], [1.68, 0.04, 5.38], [1.15, 2.43, 4.48], [10.2, 0.93, 9.43], [5.86, 7.84, 6.64], [7.81, 2.53, 8.53], [0.45, 6.51, 7.4], [8.88, 2.16, 1.15], [8.35, 6.6, 7.76], [1.49, 10.47, 0.49], [6.4, 10.25, 8.34], [10.02, 2.29, 6.74], [10.14, 8.14, 9.89], [6.19, 2.98, 2.83], [1.14, 3.19, 0.99], [2.07, 2.21, 8.62], [3.15, 4.85, 10.34], [6.84, 1.97, 6.04], [4.11, 0.65, 6.81], [7.28, 10.08, 1.15], [4.73, 6.41, 9.07], [8.99, 7.15, 4.65], [4.36, 7.27, 4.0], [5.82, 5.82, 1.55], [5.89, 3.31, 0.06], [1.28, 7.64, 4.66]], "O": [[4.62, 10.22, 8.3], [2.55, 0.96, 4.22], [5.9, 6.98, 10.21], [10.1, 3.17, 5.12], [3.22, 6.61, 9.95], [8.34, 8.78, 4.39], [5.66, 3.39, 6.48], [0.26, 1.62, 0.67], [4.82, 4.6, 0.64], [9.53, 0.72, 7.77], [5.42, 0.78, 5.64], [4.69, 6.93, 2.31], [4.52, 2.47, 2.86], [9.25, 3.25, 2.49], [8.38, 0.63, 1.99], [6.86, 6.38, 6.89], [7.58, 5.88, 1.18], [5.84, 4.69, 3.0], [2.68, 7.62, 3.68], [0.1, 7.09, 0.68], [1.63, 6.73, 6.1], [5.77, 10.25, 2.06], [3.5, 2.23, 7.54], [2.89, 9.95, 6.47], [10.41, 1.09, 3.74], [6.71, 10.11, 10.02], [4.48, 7.42, 7.64], [8.21, 5.77, 4.07], [9.58, 5.44, 8.15], [5.43, 8.26, 4.97], [7.02, 9.1, 7.17], [1.52, 5.29, 8.21], [0.58, 9.22, 5.09], [2.25, 3.33, 10.04], [8.07, 8.55, 1.35], [8.34, 2.97, 6.92], [8.5, 7.6, 9.25], [2.81, 9.21, 10.41], [9.41, 7.27, 6.42], [10.37, 4.24, 0.27], [10.25, 9.84, 10.29], [6.64, 1.39, 7.83], [0.59, 7.99, 8.4], [1.57, 0.63, 9.18], [4.26, 4.72, 8.57], [6.95, 2.7, 1.28], [8.7, 1.93, 9.89], [2.33, 3.78, 4.96], [2.24, 5.11, 1.41], [10.46, 7.08, 3.64], [7.17, 2.75, 4.27], [4.4, 5.76, 4.96], [8.12, 0.81, 5.28], [6.69, 3.76, 9.09], [2.85, 0.95, 1.15], [1.28, 9.44, 1.95], [1.78, 2.88, 2.65], [0.99, 1.43, 6.16], [4.85, 2.16, 9.79], [0.39, 2.86, 8.27]], "Y": [[3.45, 4.48, 3.17], [6.48, 10.07, 4.17], [9.53, 5.49, 2.07], [9.92, 9.68, 2.79], [6.57, 4.89, 5.15], [4.54, 0.14, 0.13], [3.05, 4.96, 6.56], [2.26, 7.51, 1.35], [2.71, 8.72, 8.32], [9.17, 9.68, 6.36]]}}, "density": {"method": "The volume that VASP's r²SCAN+rVV10 gave after the learned potential's quench.", "known_error": "It was 4% from the measured density (root mean square) in 45 oxide glasses and dense films.", "g_per_cm3": 3.8}, "thermal_conductivity": {"method": "Calculated by the harmonic theory of Allen and Feldman, in r²SCAN+rVV10 without spin, by our plane-wave PAW DFT code. That relaxed the cell's atoms again at its volume, to 0.003 eV/Å, and found its force constants by perturbation theory, at 500 eV and Γ. They were interpolated to 4×4×4 wavevectors, with the long-ranged forces of the Born charges. A mode's diffusivity sums its couplings to the others by the heat flux, and we gave that sum's delta function a Gaussian's standard deviation of 1.4 meV, which is four spacings of the lower half of the modes. The modes have Bose–Einstein statistics, and the structure is frozen at every temperature. Anharmonicity, the long free paths of sound waves, any electrons' heat and a film's interfaces are left out.", "known_error": "It usually reads low, and it failed its check on films. For about 55 bulk oxide glasses at room temperature, it gave a median 0.8 of the measured value, and 0.65 to 1.1 for eight in ten. About a quarter of those were measured as diffusivities, which we multiplied by our own heat capacities. For 19 oxide and nitride films the median was 0.8 too, but that range was 0.5 to 1.6, and it predicted the changes between one laboratory's films no better than assuming none. In–Zn and In–Ga–Zn oxides read 0.45 to 0.75, and no oxide of Hf or Zr could be checked. Other temperatures are nearly unchecked, and the cold values can be much lower still, as Si₃N₄'s was at 100 K.", "at_300_k_w_per_m_k": 1.15, "along_x_y_and_z_at_300_k_w_per_m_k": [1.2, 1.0, 1.24], "by_temperature_w_per_m_k": {"100 K": 0.49, "150 K": 0.73, "200 K": 0.913, "250 K": 1.05, "300 K": 1.15, "400 K": 1.27, "500 K": 1.35, "600 K": 1.39}}, "dielectric_response": {"method": "Perturbation theory in r²SCAN+rVV10 by our DFT code, on a shifted 2×2×2 mesh, with the ions' part from the harmonic modes at Γ. One soft mode can dominate that part in a cell.", "known_error": "These weren't themselves checked against measurements. In 356 oxide cells both constants were a median 2% above those of a method in VASP, whose static constant erred by about 25% against measured oxides. That one was 1.6 to 1.8 times too high for five of nine films with much La or Zr, and only 0.4 to 0.6 of the four highest measured constants, those of Nb₂O₅, SrTa₂O₆, LaLuO₃ and a bismuth borate.", "electronic_dielectric_constant": 3.12, "static_dielectric_constant": 12.1, "mean_born_charges_e": {"Al": 2.76, "O": -1.98, "Y": 3.61}}, "run_times": ["r²SCAN+rVV10 relaxation, perturbation theory with a field and Allen–Feldman sums in our DFT code (100 atoms): 340 s on 16 vCPUs (AMD EPYC)."]}